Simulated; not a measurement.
{"material": "amorphous Bi₄₆Ga₄₀Te₁₄ oxide", "nominal_atomic_percent": {"Bi": 17.9, "Ga": 15.56, "O": 61.09, "Te": 5.45}, "how_its_cells_were_made": "The learned potential PET-MAD-S 1.6 cooled 6 melts of about 101 atoms (starting temperature 3500 to 4000 K) at 77 to 89 K/ps, with its pressure corrected to DFT's, to 45% of their starting temperature, and then to 300 K in a few ps. VASP, in r²SCAN+rVV10 without spin, then relaxed each glass's atoms and volume at 0 K. Springs kept the hot anions from pairing. So fast a quench leaves more disorder than a real glass has, and the composition may really crystallise or unmix.", "cell": "Number 6 of 6. One cell's values scatter about the glass's.", "atoms_in_the_cell": {"Bi": 18, "Ga": 16, "O": 63, "Te": 6}, "structure": {"method": "A learned potential's quench, last relaxed in r²SCAN+rVV10 by our DFT code.", "cubic_cell_side_angstrom": 11.774, "positions_angstrom": {"Bi": [[0.18, 10.33, 5.15], [1.52, 1.07, 1.59], [3.78, 3.71, 4.54], [3.55, 10.73, 6.17], [3.38, 4.09, 7.97], [7.81, 8.39, 11.19], [10.79, 3.74, 10.7], [4.59, 10.09, 0.83], [5.8, 9.0, 8.22], [0.52, 5.11, 3.2], [2.24, 7.4, 6.27], [8.76, 3.15, 4.83], [4.85, 6.11, 11.44], [9.07, 7.46, 7.83], [7.93, 0.39, 11.72], [10.49, 10.33, 1.67], [0.62, 1.13, 7.61], [11.52, 4.78, 6.68]], "Ga": [[1.69, 10.76, 10.27], [7.2, 11.31, 3.07], [6.52, 5.16, 6.84], [11.67, 9.25, 8.43], [9.26, 11.07, 6.7], [3.22, 8.44, 9.84], [8.98, 6.24, 4.77], [6.8, 4.04, 9.76], [6.7, 7.71, 2.7], [10.88, 0.2, 10.36], [8.79, 9.12, 4.28], [9.79, 7.18, 1.94], [4.38, 0.9, 3.06], [6.16, 7.91, 5.42], [0.32, 6.36, 9.36], [2.7, 10.09, 3.18]], "O": [[2.5, 0.17, 9.06], [2.81, 1.82, 11.7], [6.9, 4.54, 11.62], [2.39, 3.39, 6.08], [7.19, 9.45, 3.31], [4.99, 4.69, 9.81], [10.21, 8.63, 3.24], [9.45, 8.59, 0.75], [1.56, 11.74, 6.07], [3.73, 8.7, 8.08], [4.89, 4.43, 6.44], [11.17, 1.88, 9.72], [10.15, 6.44, 6.33], [1.56, 6.24, 8.02], [7.72, 5.0, 5.36], [4.06, 2.01, 8.01], [8.86, 0.46, 9.62], [1.35, 8.99, 9.72], [3.32, 8.85, 1.97], [5.53, 7.15, 3.93], [10.09, 3.23, 6.37], [0.63, 11.53, 11.55], [9.23, 2.97, 0.93], [9.8, 9.51, 7.61], [3.23, 11.54, 1.71], [8.31, 6.79, 3.04], [8.7, 11.5, 2.02], [10.82, 7.7, 9.09], [5.15, 11.24, 8.43], [2.42, 9.31, 4.93], [9.36, 10.67, 4.93], [10.97, 4.94, 8.81], [10.16, 4.99, 3.97], [5.63, 9.53, 6.11], [11.57, 6.68, 1.99], [0.99, 10.83, 3.14], [7.71, 0.16, 7.19], [0.77, 8.82, 6.86], [6.04, 6.99, 7.01], [0.98, 6.26, 4.91], [7.15, 2.63, 6.31], [0.39, 6.14, 11.18], [0.82, 3.4, 0.84], [8.14, 7.89, 5.5], [9.78, 11.13, 11.53], [7.36, 0.63, 4.52], [5.19, 7.83, 10.24], [5.09, 2.03, 4.52], [4.01, 11.17, 4.13], [5.85, 0.26, 2.07], [6.66, 2.19, 9.18], [8.73, 3.26, 10.04], [10.77, 0.32, 6.59], [6.49, 7.66, 0.9], [3.03, 2.19, 2.9], [3.4, 10.09, 10.82], [7.5, 4.97, 8.34], [1.63, 3.72, 9.92], [9.23, 5.79, 0.67], [0.02, 11.09, 8.95], [2.21, 5.92, 1.64], [7.03, 10.29, 11.34], [2.85, 7.01, 11.01]], "Te": [[2.4, 3.67, 11.62], [4.3, 0.78, 9.41], [8.49, 1.99, 8.57], [8.13, 4.4, 1.3], [6.29, 1.0, 6.01], [1.37, 7.24, 0.63]]}}, "density": {"method": "The volume that VASP's r²SCAN+rVV10 gave after the learned potential's quench.", "known_error": "It was 4% from the measured density (root mean square) in 45 oxide glasses and dense films.", "g_per_cm3": 6.77}, "thermal_conductivity": {"method": "Calculated by the harmonic theory of Allen and Feldman, in r²SCAN+rVV10 without spin, by our plane-wave PAW DFT code. That relaxed the cell's atoms again at its volume, to 0.003 eV/Å, and found its force constants by perturbation theory, at 500 eV and Γ. They were interpolated to 4×4×4 wavevectors, with the long-ranged forces of the Born charges. A mode's diffusivity sums its couplings to the others by the heat flux, and we gave that sum's delta function a Gaussian's standard deviation of 0.84 meV, which is four spacings of the lower half of the modes. The modes have Bose–Einstein statistics, and the structure is frozen at every temperature. Anharmonicity, the long free paths of sound waves, any electrons' heat and a film's interfaces are left out.", "known_error": "It usually reads low, and it failed its check on films. For about 55 bulk oxide glasses at room temperature, it gave a median 0.8 of the measured value, and 0.65 to 1.1 for eight in ten. About a quarter of those were measured as diffusivities, which we multiplied by our own heat capacities. For 19 oxide and nitride films the median was 0.8 too, but that range was 0.5 to 1.6, and it predicted the changes between one laboratory's films no better than assuming none. In–Zn and In–Ga–Zn oxides read 0.45 to 0.75, and no oxide of Hf or Zr could be checked. Other temperatures are nearly unchecked, and the cold values can be much lower still, as Si₃N₄'s was at 100 K.", "at_300_k_w_per_m_k": 0.475, "along_x_y_and_z_at_300_k_w_per_m_k": [0.478, 0.436, 0.511], "by_temperature_w_per_m_k": {"100 K": 0.269, "150 K": 0.35, "200 K": 0.406, "250 K": 0.447, "300 K": 0.475, "400 K": 0.51, "500 K": 0.53, "600 K": 0.542}}, "dielectric_response": {"method": "Perturbation theory in r²SCAN+rVV10 by our DFT code, on a shifted 2×2×2 mesh, with the ions' part from the harmonic modes at Γ. One soft mode can dominate that part in a cell.", "known_error": "These weren't themselves checked against measurements. In 356 oxide cells both constants were a median 2% above those of a method in VASP, whose static constant erred by about 25% against measured oxides. That one was 1.6 to 1.8 times too high for five of nine films with much La or Zr, and only 0.4 to 0.6 of the four highest measured constants, those of Nb₂O₅, SrTa₂O₆, LaLuO₃ and a bismuth borate.", "electronic_dielectric_constant": 4.37, "static_dielectric_constant": 19.5, "mean_born_charges_e": {"Bi": 3.92, "Ga": 3.01, "O": -2.24, "Te": 3.71}}, "run_times": ["r²SCAN+rVV10 relaxation, perturbation theory with a field and Allen–Feldman sums in our DFT code (103 atoms): 868 s on 16 vCPUs (AMD EPYC)."]}